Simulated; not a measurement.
{"formula": "OsSi", "space_group": "P2_13", "property": "electric field gradients and quadrupole couplings", "method": {"name": "r²SCAN", "program": "dft", "known_error": "These runs use's own PAW data, which differ from the ground state's."}, "notes": ["The gradients are for atoms at rest. Vzz is the tensor's principal value of largest size. A coupling is the size of eQVzz/h, for the isotope's tabulated quadrupole moment Q (Stone, IAEA, INDC(NDS)-0833, 2021).", "Spin–orbit coupling is left out, which can move the gradients at and beside Os. In our tests it moved some heavy elements' by next to nothing, and Bi's in Bi₂Se₃ by over half.", "We haven't compared a gradient at Os with measurement, so the known error doesn't cover it.", "The remaining notes are on the crystal's structure and ground state.", "In an intermetallic compound, boride, carbide or silicide of a transition metal, the gap in r²SCAN can be too wide as well as too narrow.", "With spin–orbit coupling a gap in r²SCAN is usually too narrow, so it needn't be nearer the real one than the gap without."], "values": {"sites": {"Os": {"Vzz_1e21_V_per_m2": 24.6, "asymmetry": 0.0, "Vzz_axis": "along ⟨111⟩ (towards a neighbouring Si)", "isotope": "189Os", "quadrupole_coupling_size_MHz": 511, "highest_NQR_line_MHz": 256}, "Si": {"Vzz_1e21_V_per_m2": -4.05, "asymmetry": 0.0}}}, "structure": {"cell": {"a": 4.758}, "sites": [["Os", "4a", 0.1264, 0.1264, 0.1264], ["Si", "4a", 0.4145, 0.4145, 0.4145]], "relaxed_in": "r²SCAN", "starting_structure": "a measured one from the Crystallography Open Database"}, "ground_state": {"method": "r²SCAN", "program": "dft", "energy_above_hull_meV_per_atom": 0, "magnetic_order": "none"}, "notes_on_the_results": {"notes": ["Among the atoms of Os, Vzz lies along 4 different directions.", "By Löwdin's projections in the DFT code, Os's d orbitals hold 7.23 electrons, and dxy + dx²−y² − (dxz + dyz)/2 − dz² is +0.24, with z along the axis of Vzz. These counts move charge from anions to cations, so they compare only between sites with like neighbours, and to about 0.03 electron. A positive imbalance makes Vzz more positive, but uneven p orbitals, which aren't counted, often outweigh it."]}, "run_times": {"this_property": ["r²SCAN single point with electric field gradients (8 atoms, 432 k-points): 13 s on 4 vCPUs (Intel Xeon).", "r²SCAN single point (8 atoms, 432 k-points): 9 s on 4 vCPUs (AMD EPYC).", "Together these used 88 vCPU-seconds."]}}